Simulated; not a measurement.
{"formula": "AgVAsO6", "space_group": "C2/c", "property": "phonon spectrum", "method": {"name": "harmonic phonons by finite displacements in r²SCAN", "program": "The DFT code for the forces and phonopy 4.13 for the interpolation, with our own scripts for the force constants and sums", "known_error": "In our tests of r²SCAN on magnetic insulators, mostly with a U, the highest optical frequency at Γ, without any longitudinal shift, was typically 1% from the measured one and at worst 35% (17 crystals), and the entropy, which lacks the spins' part, up to 22% too low (4)."}, "notes": ["The force constants are from frozen waves at 6 distinct wavevectors, on a superlattice that is at least 9 Å across.", "The LO–TO splitting is from Born charges and ε∞ found by perturbation theory with PBEsol+U, on the crystal as relaxed in PBEsol+U, with a U of 5 eV on Ag and 2.4 eV on V, so the longitudinal modes and the highest frequency are less sure than the rest.", "On a superlattice under 10 Å across the displacements may be off by 5% or more, since it has few of the long waves on which they rest.", "The sums over the modes are given whether or not the crystal survives to each temperature, and leave out anharmonicity, thermal expansion and the spins' part.", "An instability between the calculated wavevectors could be missed, as could a weak one to a uniform strain.", "The Debye temperature is that of a Debye spectrum with the same mean frequency, and can lie far from the usual one, which rests on the sound waves.", "The dispersion's lines are in the reciprocal axes of the conventional cell, and run from Γ up to the wave that doubles the primitive cell. A point with * is interpolated, which is least sure for the lowest branches, and can make a real mode imaginary. At ζ = 0 the longitudinal modes have their shift for that direction. On a superlattice under 10 Å across, a low mode with * can be off by half or more, as one was in our test of HfVGe.", "Wavevectors q are in the reciprocal axes of the conventional cell. After ≡ comes the shortest equivalent one.", "The remaining notes are on the crystal's structure and ground state.", "r²SCAN can choose the wrong magnetic order, or give one to a crystal that really has none."], "caution": "The crystal's structure or ground state is in some doubt; see the notes after the results.", "values": {"has_imaginary_modes": false, "highest_frequency_cm-1": 744, "optical_frequencies_at_gamma_cm-1": [57, 77, 78, 93, 99, 101, 137, 148, 179, 184, 190, 232, 238, 238, 249, 288, 300, 312, 313, 331, 333, 349, 356, 362, 364, 373, 378, 455, 462, 485, 485, 499, 520, 528, 530, 533, 535, 565, 568, 574, 582, 613, 656, 683, 692, 694, 704, 706, 706, 730, 735], "frequencies_at_zone_boundary_cm-1": {"q = (0, 0, 1/2)": [37, 37, 49, 49, 84, 84, 92, 92, 115, 115, 169, 169, 190, 190, 233, 233, 245, 245, 296, 296, 312, 312, 333, 333, 351, 351, 363, 363, 378, 378, 460, 460, 484, 484, 517, 517, 524, 524, 534, 534, 566, 566, 580, 580, 660, 660, 690, 690, 692, 692, 708, 708, 732, 732], "q = (1, 0, 0) ≡ (0, 1, 0)": [56, 81, 89, 93, 102, 121, 130, 140, 144, 152, 173, 194, 205, 213, 215, 221, 247, 268, 270, 274, 304, 320, 320, 323, 329, 335, 375, 386, 403, 419, 444, 450, 500, 504, 512, 523, 534, 541, 560, 560, 571, 589, 603, 633, 641, 660, 685, 686, 694, 699, 709, 715, 728, 734], "q = (1/2, 1/2, 0)": [72, 83, 83, 92, 106, 118, 128, 133, 144, 154, 173, 195, 217, 235, 236, 246, 248, 265, 278, 293, 293, 305, 316, 326, 327, 332, 382, 384, 397, 413, 449, 467, 497, 510, 522, 527, 529, 531, 537, 567, 571, 577, 601, 616, 652, 673, 682, 687, 703, 706, 714, 717, 733, 735], "q = (1, 0, 1/2) ≡ (0, 1, 1/2)": [73, 73, 92, 92, 112, 112, 120, 120, 164, 164, 186, 186, 206, 206, 215, 215, 259, 259, 271, 271, 313, 313, 323, 323, 329, 329, 381, 381, 412, 412, 448, 448, 507, 507, 513, 513, 534, 534, 562, 562, 583, 583, 612, 612, 653, 653, 684, 684, 699, 699, 712, 712, 729, 729], "q = (1/2, 1/2, 1/2)": [75, 86, 96, 97, 100, 102, 121, 125, 161, 165, 178, 180, 223, 224, 229, 247, 258, 260, 278, 290, 298, 304, 320, 323, 327, 328, 378, 383, 405, 406, 456, 457, 503, 507, 524, 528, 531, 541, 543, 549, 572, 580, 607, 607, 664, 665, 682, 689, 702, 702, 711, 718, 732, 734]}, "dispersion_cm-1": {"(ζ, 0, 0)": {"ζ = 0": [0, 0, 0, 60, 77, 78, 93, 100, 101, 137, 148, 179, 184, 190, 233, 238, 238, 249, 288, 300, 312, 331, 333, 349, 355, 356, 362, 364, 374, 378, 455, 485, 485, 499, 511, 520, 530, 533, 535, 565, 568, 574, 580, 589, 648, 656, 683, 692, 694, 704, 706, 706, 730, 735], "ζ = 1/2*": [86, 87, 96, 98, 115, 117, 121, 132, 146, 159, 162, 183, 211, 222, 240, 242, 262, 263, 286, 289, 293, 314, 316, 323, 329, 334, 380, 384, 401, 408, 455, 468, 494, 509, 511, 520, 524, 533, 543, 567, 578, 580, 604, 609, 657, 670, 681, 683, 705, 705, 712, 714, 735, 737], "ζ = 1": [56, 81, 89, 93, 102, 121, 130, 140, 144, 152, 173, 194, 205, 213, 215, 221, 247, 268, 270, 274, 304, 320, 320, 323, 329, 335, 375, 386, 403, 419, 444, 450, 500, 504, 512, 523, 534, 541, 560, 560, 571, 589, 603, 633, 641, 660, 685, 686, 694, 699, 709, 715, 728, 734]}, "(0, ζ, 0)": {"ζ = 0": [0, 0, 0, 57, 77, 78, 93, 99, 101, 137, 150, 179, 184, 190, 232, 238, 238, 249, 288, 299, 312, 313, 333, 348, 356, 362, 364, 373, 378, 392, 455, 462, 485, 499, 520, 522, 528, 533, 535, 561, 565, 574, 582, 613, 653, 656, 683, 692, 694, 706, 706, 708, 730, 735], "ζ = 1/2*": [42, 60, 66, 78, 90, 106, 122, 126, 130, 146, 154, 168, 191, 197, 218, 239, 249, 254, 275, 288, 316, 324, 327, 337, 342, 350, 372, 383, 391, 403, 449, 453, 501, 505, 514, 528, 530, 532, 541, 562, 576, 585, 590, 607, 645, 657, 685, 688, 694, 700, 709, 712, 735, 736], "ζ = 1": [56, 81, 89, 93, 102, 121, 130, 140, 144, 152, 173, 194, 205, 213, 215, 221, 247, 268, 270, 274, 304, 320, 320, 323, 329, 335, 375, 386, 403, 419, 444, 450, 500, 504, 512, 523, 534, 541, 560, 560, 571, 589, 603, 633, 641, 660, 685, 686, 694, 699, 709, 715, 728, 734]}, "(0, 0, ζ)": {"ζ = 0": [0, 0, 0, 77, 78, 86, 93, 99, 101, 137, 148, 181, 188, 190, 233, 238, 238, 249, 288, 303, 312, 314, 331, 333, 349, 356, 362, 364, 378, 380, 455, 466, 485, 485, 499, 520, 530, 532, 533, 535, 565, 568, 574, 587, 656, 657, 683, 692, 694, 704, 706, 706, 730, 735], "ζ = 1/4*": [20, 22, 41, 66, 69, 88, 92, 103, 106, 124, 158, 178, 188, 191, 232, 236, 241, 247, 291, 301, 312, 313, 332, 333, 349, 355, 363, 364, 378, 379, 457, 464, 484, 485, 505, 521, 528, 529, 534, 534, 566, 567, 576, 585, 658, 658, 686, 691, 693, 699, 707, 708, 731, 734], "ζ = 1/2": [37, 37, 49, 49, 84, 84, 92, 92, 115, 115, 169, 169, 190, 190, 233, 233, 245, 245, 296, 296, 312, 312, 333, 333, 351, 351, 363, 363, 378, 378, 460, 460, 484, 484, 517, 517, 524, 524, 534, 534, 566, 566, 580, 580, 660, 660, 690, 690, 692, 692, 708, 708, 732, 732]}}, "density_of_states": {"bin_width_cm-1": 40, "percent_of_modes": [0, 3, 9, 5, 6, 5, 6, 6, 8, 5, 2, 4, 6, 8, 6, 3, 4, 10, 4]}, "mean_frequency_cm-1": 395, "mean_frequency_by_element_cm-1": {"Ag": 140, "V": 309, "As": 278, "O": 471}, "debye_temperature_of_the_mean_frequency_K": 757, "widest_gap_cm-1": 25, "branch_groups": [{"branches": 30, "range_cm-1": [0, 419], "kinetic_energy_percent": {"O": 48, "Ag": 20, "As": 16, "V": 16}}, {"branches": 24, "range_cm-1": [444, 744], "kinetic_energy_percent": {"O": 90}}], "zero_point_energy_meV_per_atom": 73.4, "vibrational_free_energy_meV_per_atom": {"50 K": 73, "100 K": 72, "200 K": 64, "298 K": 49, "600 K": -32, "1000 K": -192}, "vibrational_entropy_J_per_K_mol_atoms": {"50 K": 1.3, "100 K": 4.4, "200 K": 11.4, "298 K": 17.8, "600 K": 32.3, "1000 K": 44.4}, "isochoric_heat_capacity_J_per_K_mol_atoms": {"50 K": 2.7, "100 K": 6.8, "200 K": 13.8, "298 K": 18.1, "600 K": 22.8, "1000 K": 24.1}, "isochoric_specific_heat_at_298_K_J_per_g_K": 0.494, "mean_on_site_force_constant_N_per_m": {"Ag": 158, "V": 395, "As": 485, "O": 241}, "rms_displacement_along_one_axis_at_298_K_Å": {"Ag": 0.081, "V": 0.084, "As": 0.073, "O": 0.084}, "rms_displacement_along_one_axis_at_0_K_Å": {"Ag": 0.037, "V": 0.042, "As": 0.036, "O": 0.054}, "rms_displacement_by_axis_at_298_K_Å": {"Ag": {"a": 0.076, "b": 0.09, "c": 0.076}, "V": {"a": 0.067, "b": 0.069, "c": 0.109}, "As": {"a": 0.065, "b": 0.071, "c": 0.084}, "O": {"a": 0.08, "b": 0.083, "c": 0.088}}}, "structure": {"cell": {"a": 4.804, "b": 8.804, "c": 9.534, "beta": 92.13}, "sites": [["Ag", "4a", 0, 0, 0], ["V", "4e", 0, 0.3034, 0.25], ["As", "4e", 0, 0.631, 0.25], ["O", "8f", 0.1431, 0.4723, 0.3527], ["O", "8f", 0.1983, 0.2308, 0.8535], ["O", "8f", 0.1999, 0.156, 0.3621]], "relaxed_in": "r²SCAN", "starting_structure": "a calculated one from the Alexandria database"}, "ground_state": {"method": "r²SCAN", "program": "dft", "energy_above_hull_meV_per_atom": 73, "magnetic_order": "antiferromagnetic", "kind_of_order_is_decided_in_this_method": false}, "notes_on_the_results": {"notes": ["The optical frequencies at Γ are without the shift of the longitudinal modes, which takes none above the highest.", "The zone's boundary is listed only where a wave doubles the cell. The softest mode there has 33% of its kinetic energy on O, 26% on As, 23% on Ag and 19% on V.", "The forces are those of its calculated antiferromagnetic order at 0 K.", "The remaining notes are on the crystal's structure and ground state.", "The crystal's relaxation began in space group P-31c with 18 atoms in the primitive cell, and didn't keep that symmetry.", "The magnetic order is undecided, since the states that were compared may fill their orbitals differently.", "Against the structure on which the magnetic orders were first compared, the lowest one's relaxation strains the crystal by up to 3.3% and shifts atoms by up to 0.36 Å.", "Without a U, the gap in r²SCAN of a compound with moments on an open d shell can be several times too narrow."]}, "run_times": {"this_property": ["r²SCAN single point, 134 runs (spin-polarised): from 67 s (36 atoms, 160 k-points) to 16 min (72 atoms, 80 k-points) on 16 vCPUs, summing to 10 h.", "PBEsol+U single point, 2 runs (36 atoms, 24 k-points, spin-polarised): 51 to 81 s each on 4 vCPUs (Intel Xeon).", "PBEsol+U single point, 2 runs (36 atoms, spin-polarised): 30 s (128 k-points) and 56 s (96 k-points) on 16 vCPUs.", "PBEsol+U search for the lowest filling of the orbitals (36 atoms, 12 k-points, spin-polarised, light settings): 29 s on 4 vCPUs (Intel Xeon).", "PBEsol+U relaxation (36 atoms, 54 k-points, spin-polarised, 7 steps): 76 s on 16 vCPUs (Intel Xeon).", "PBEsol+U single point with band energies, 3 runs (36 atoms, 96 k-points, spin-polarised): from 38 s (bands at 86 k-points) to 61 s (bands at 10 k-points) on 16 vCPUs, summing to 2.6 min.", "PBEsol+U DFPT permittivity and Born charges with their ground state (36 atoms, 96 k-points, further k-points of its own for the field's response, spin-polarised): 8.8 min on 16 vCPUs (Intel Xeon).", "phonopy, phonon spectrum and thermal properties from given force constants (18 atoms): 12 s on 4 vCPUs (AMD EPYC).", "phonopy, phonon density of states from given force constants (18 atoms): 6 s on 4 vCPUs (AMD EPYC).", "phonopy, phonon dispersion from given force constants (18 atoms): 3 s on 4 vCPUs (AMD EPYC).", "Together these used 166 vCPU-hours."]}}